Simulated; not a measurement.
{"property": "binding of a point defect to a dislocation", "host": "Si", "host_structure": "diamond-cubic", "dislocation": "perfect screw dislocation", "burgers_vector": "1/2⟨110⟩, 3.85 Å long", "line": "⟨110⟩", "form": "glide set, reconstructed with a double period, which in r²SCAN lies 0.08 eV/Å above the lowest form found", "defect": "Cd in place of Si", "series": ["Substitutes for Si, and its vacancy, at the perfect screw dislocation (glide set) in Si, by defect", "Cd in place of Si at the dislocations of Si, by dislocation", "Substitutional Cd at the perfect screw dislocation (glide set) in diamond-cubic elements, by host"], "definition": "The defect's energy in the perfect crystal less that at its best place found at the core, each over the same cell without it, so that a positive value means attraction. The defect is defined by the atoms added and removed, and may take any shape. The main value has the Fermi level at the middle of each method's own gap, and on each side the charge that HSE06 makes stable there, among those found. The cores' own bands keep their filling.", "cell": "A periodic cell of 576 atoms, 15.4 Å long along the line, has two straight dislocations of opposite sign. Each lies 19 Å from the nearest other, and the cell was strained to cancel its mean stress, except along the line. They were begun undissociated, and the cell is too small for widely split partials. One dislocation takes the defect.", "method": "Plane-wave PAW DFT in our DFT code, at 0 K, with no vibrations or spin–orbit coupling. Every run has a cutoff of 330 eV (the middle of its fade, and below the program's default for many elements) and Gaussian smearing of 0.01 eV. r²SCAN relaxed the structures, at its own lattice. The values in HSE06 and a dielectric-dependent r²SCAN hybrid (8.5% exact exchange, which is 1/ε∞ in r²SCAN) are single points on those. Each supercell's energy follows our DFT code's search for lower electronic states, magnetic ones included. The reference is a perfect supercell of 576 atoms with the same length along the line. Forces are under 0.02 eV/Å, at the k-point (¼, ¼, ¼). Charged cells have Kumagai and Oba's correction, with r²SCAN's static permittivity (a mean of 11.7), and the two cells are aligned by the potential at the atoms farthest from the cores. A charge counts only where our own test finds its carriers bound to the defect, and not spread through the cell or along a core. A carrier that only a hybrid's own relaxation would trap is missed.", "search": "At the core the learned potential PET-MAD made 63 relaxations, from unlike sites and from random leaps. At each charge of the main search another learned potential relaxed 43 starts. DFT relaxed 19 structures: the lowest of those and some sites picked for their strain or bonding, and at other charges its own lowest and some with a bond opened. The perfect crystal was searched likewise, with 8 in DFT.", "known_errors": "This kind of calculation missed its small check against measurements. In Si, r²SCAN binds neutral O 44% and neutral B 90% more strongly than measured, and neutral Au 53% more weakly, though measurements average over sites. A weaker check of sites, mostly against images of nitride alloys, passed with 9 of 10: in eight cases in GaN, AlN and diamond (four from one experiment) r²SCAN puts the solute on the observed side of the core, as its size alone would, and in GaN it picks the dislocation that gathers more Al, but not the one that gathers more Mg. Binding energies in other hosts, and the charge levels, are unchecked. In 15 repeats, a cell with 1.8 times the atoms changed r²SCAN's binding by 0.025 eV (3%) on average, and by up to 0.08 eV (20%) for a charged dopant in GaAs. In 5, a longer line changed it by 0.016 eV (1%) on average. In 29 random cases, two searches from different seeds, one twice as wide and neither with exchanges of atoms, gave main values within 0.05 eV in 25. For a vacancy and an interstitial in SiC they differed by 0.6 and 0.7 eV (19 and 66%). In 6 cases the energy at some charge differed by over 0.1 eV, so the other charges and the levels are less sure. On 67 bindings in 14 semiconductors, r²SCAN in VASP differed by 0.024 eV (2%) on average, and at most by 0.18 eV (43%), for Cu in InP. That leaves out five in which VASP ended in another spin state, and those in which it gave no value. In 58 tests of r²SCAN, PBEsol and RPBE on small cells, these settings gave forces within 0.5% of those at 600 eV with the default cores.", "charge": {"at_the_core": 0, "in_the_perfect_crystal": -1}, "binding_energy_eV": {"r²SCAN": 1.3, "HSE06": 1.32, "dielectric-dependent r²SCAN hybrid": 1.29}, "agreement": "All find attraction. They span 0.03 eV, or 2% of their mean size.", "by_charge": {"+2": {"r²SCAN at the core": "4 Si at 2.56–2.60 Å, 0.0 μB, but not stable while the clean core is neutral, so the core itself may hold these carriers", "r²SCAN in the perfect crystal": "4 Si at 2.52–2.56 Å, 0.0 μB, and metastable, as freeing carriers to a band gains 0.17 eV"}, "+1": {"r²SCAN at the core": "4 Si at 2.57–2.61 Å, 1.0 μB, but not stable while the clean core is neutral, so the core itself may hold these carriers", "r²SCAN in the perfect crystal": "4 Si at 2.55–2.56 Å, 3.0 μB"}, "0": {"r²SCAN at the core": "4 Si at 2.55–2.59 Å, 0.0 μB", "r²SCAN in the perfect crystal": "4 Si at 2.49–2.58 Å, 2.0 μB", "binding_eV": {"r²SCAN": 1.38, "HSE06": 1.43}}, "−1": {"r²SCAN at the core": "4 Si at 2.53–2.59 Å, 1.0 μB", "r²SCAN in the perfect crystal": "4 Si at 2.48–2.59 Å, 1.0 μB", "binding_eV": {"r²SCAN": 1.13, "HSE06": 1.11}}, "−2": {"r²SCAN at the core": "4 Si at 2.52–2.60 Å, 0.0 μB, but not stable while the clean core is neutral, so the core itself may hold these carriers", "r²SCAN in the perfect crystal": "4 Si at 2.47–2.48 Å, 0.0 μB"}}, "charge_levels": {"about": "Transitions between the charges that count, in eV above the perfect crystal's valence edge, so with no shallow, hydrogen-like ones. HSE06 has only the charges that r²SCAN makes stable in or near its gap, at the core or in the crystal. The core's are given only within the window in which the clean core stays neutral, as judged by the clean array's bands and by opening a bond to trap two carriers.", "r²SCAN": {"crystal's_gap": 0.77, "in_the_perfect_crystal": {"+1/0": 0.07, "0/−1": 0.3, "−1/−2": 0.63}, "window": [0.21, 0.57], "at_the_core": "none found", "binding_eV_with_the_Fermi_level_at_the_window's_ends": [1.38, 1.13]}, "HSE06": {"crystal's_gap": 1.15, "in_the_perfect_crystal": {"+1/0": 0.2, "0/−1": 0.47, "−1/−2": 0.83}, "window": [0.22, 0.95], "at_the_core": {"0/−1": 0.79}, "binding_eV_with_the_Fermi_level_at_the_window's_ends": [1.43, 0.99]}}, "by_place": {"about": "r²SCAN's binding at each unlike place that it relaxed, with the charge 0 there and in the perfect crystal.", "columns": ["x from the core's middle (Å)", "y", "the clean site's volume (% over the crystal's)", "nearest atoms", "binding (eV)"], "rows": [[-2.7, -0.3, 4.8, "4 Si at 2.55–2.59 Å, with 0 μB, for 2 in the crystal", 1.38], [0.6, -2.7, 4.9, "4 Si at 2.55–2.59 Å, with 0 μB, for 2 in the crystal", 1.36], [0.6, -0.5, 4.7, "4 Si at 2.54–2.70 Å, with 0 μB, for 2 in the crystal", 1.04], [0.6, -0.5, 4.5, "4 Si at 2.54–2.64 Å, with 0 μB, for 2 in the crystal", 1.03], [-4.2, 0.4, -3.7, "4 Si at 2.44–2.60 Å, with 0 μB, for 2 in the crystal", 0.46], [-9.3, -9.8, 0.1, "4 Si at 2.49–2.54 Å, with 0 μB, for 2 in the crystal", 0.06, "between the dislocations"]]}, "structures_in_r²SCAN": {"about": "Of the main states. Atoms are given in Å from the guest, with z along the line, and at the core y normal to {111}. The crystal's nearest neighbours are 2.36 Å apart. A Löwdin charge depends on its basis, and suits only a comparison of the two places.", "clean_core": {"period_ang": 7.7, "in_7.70_ang_of_line": {"rings_of_3_4_5_or_7_atoms": {"5": 4, "7": 8}, "atoms_without_their_four_usual_neighbours": {}}, "shortest_and_longest_bonds_ang": {"Si–Si": [2.29, 2.52]}, "least_and_greatest_bond_angle_deg": [92, 126]}, "at_the_core": {"ang_from_the_core's_middle": 2.8, "clean_site's_Voronoi_volume_percent_over_the_crystal's": 4.8, "clean_site's_neighbours": {"Si": 4}, "electron's_potential_energy_at_the_clean_site_over_the_far_atoms'_eV": -0.12, "nearest_atoms": "4 Si at 2.55–2.59 Å", "ang_off_its_site": 0.08, "host_atoms_that_moved_over_0.3_bonds": 0, "Lowdin_charge_e": 1.25, "moment_added_to_the_cell_muB": 0.0, "atoms": ["Cd 0.00 0.00 0.00", "Si -1.33 0.69 2.06", "Si -1.33 0.98 -1.96", "Si 2.12 0.90 -1.15", "Si 0.08 -2.43 0.89", "Si 1.18 -3.09 -1.03", "Si 3.55 -0.19 0.36", "Si -1.27 3.05 1.63", "Si -0.16 0.03 -3.71", "Si 2.06 3.18 -0.69", "Si -2.17 -3.13 0.60", "Si 0.02 -2.30 -3.11", "Si -3.45 0.01 -1.76", "Si -0.21 -0.06 4.03", "Si -3.51 -0.05 2.11", "Si 0.96 3.79 1.37", "Si 1.98 0.92 -3.57", "Si -1.30 3.27 -2.26", "Si 3.41 -2.42 -0.47"]}, "in_the_perfect_crystal": {"nearest_atoms": "4 Si at 2.48–2.59 Å", "ang_off_its_site": 0.07, "host_atoms_that_moved_over_0.3_bonds": 0, "Lowdin_charge_e": 1.28, "moment_added_to_the_cell_muB": 1.0, "guest's_Hirshfeld_moment_muB": 0.14, "charge_correction_eV": 0.06, "atoms": ["Cd 0.00 0.00 0.00", "Si -2.32 -0.88 -0.10", "Si 0.07 2.48 -0.10", "Si 1.26 -0.88 1.95", "Si 1.24 -0.86 -2.11", "Si 0.07 -0.04 3.79", "Si -1.06 3.14 1.84", "Si -3.32 -0.05 1.85", "Si -3.35 -0.04 -1.99", "Si -2.24 -3.20 -0.05", "Si 0.03 -0.01 -3.91", "Si -1.08 3.18 -2.00", "Si 2.28 3.18 -0.06", "Si 1.18 -3.20 1.92", "Si 3.41 -0.04 1.91", "Si 1.15 -3.19 -1.97", "Si 3.40 -0.02 -1.98"]}}, "run_times": ["r²SCAN relaxation of the host alone in the dipole's cell, with a search for lower electronic states, in our DFT code (576 atoms): 301 s on 32 vCPUs (AMD EPYC).", "a search of a defect's sites and shapes, with the learned potential PET-MAD, 2 runs (576 atoms): 152 to 211 s each on 16 vCPUs (AMD EPYC, Intel Xeon).", "r²SCAN relaxation of the defect in the dipole's cell, with a search for lower electronic states, in our DFT code, 19 runs (576 atoms): 38 to 174 s each on one H100.", "relaxations with a learned potential, and not DFT, 10 runs (576 atoms): 3 to 17 s each on one shared H100.", "HSE06 single point of the defect in the dipole's cell, with a search for lower electronic states, in our DFT code, 5 runs (576 atoms): 50 to 328 s each on one H100.", "HSE06 single point of the host alone in the dipole's cell, with a search for lower electronic states, in our DFT code (576 atoms): 44 s on one H200.", "r²SCAN relaxation of carriers that the clean core traps, in the dipole's cell, with a search for lower electronic states, in our DFT code, 2 runs (576 atoms): 362 to 719 s each on 32 vCPUs (AMD EPYC).", "dielectric-dependent r²SCAN hybrid single point of the defect in the dipole's cell, with a search for lower electronic states, in our DFT code (576 atoms): 62 s on one H100.", "dielectric-dependent r²SCAN hybrid single point of the host alone in the dipole's cell, with a search for lower electronic states, in our DFT code (576 atoms): 59 s on one H200.", "r²SCAN relaxation of the host alone in the perfect supercell, with a search for lower electronic states, in our DFT code (576 atoms): 321 s on 32 vCPUs (AMD EPYC).", "r²SCAN relaxation of the defect in the perfect supercell, with a search for lower electronic states, in our DFT code, 8 runs (576 atoms): 26 to 270 s each on one H100.", "HSE06 single point of the defect in the perfect supercell, with a search for lower electronic states, in our DFT code, 5 runs (576 atoms): 49 to 373 s each on one H100.", "HSE06 single point of the host alone in the perfect supercell, with a search for lower electronic states, in our DFT code (576 atoms): 47 s on one H100.", "dielectric-dependent r²SCAN hybrid single point of the defect in the perfect supercell, with a search for lower electronic states, in our DFT code (576 atoms): 69 s on one H100.", "dielectric-dependent r²SCAN hybrid single point of the host alone in the perfect supercell, with a search for lower electronic states, in our DFT code (576 atoms): 56 s on one H200."]}